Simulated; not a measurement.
{"formula": "Ca3Ni6Cu2Al", "space_group": "R-3m", "property": "orbital make-up of the electronic states", "method": {"name": "r²SCAN, with Löwdin's projections of the states", "program": "our DFT code", "known_error": "In our tests on 61 crystals, our DFT code and VASP agreed within 0.05 eV on a centre and 1 point on a share nine times in ten, but another choice of orbitals often changes a share by 10 to 60% of itself, and typically moves a centre by 0.1 eV, or by 0.3 for an early metal's d and 0.7 for a metal's p."}, "notes": ["Our DFT code projects the states on free atoms' orbitals, made orthogonal by Löwdin's method, and our own script averages over energy, so counts and shares are approximate.", "A shell's centre is the mean energy of the middle 80% of its filled states, over all its element's atoms, and its marks are the means around their 10% and 90% points. Its count includes its share of the bonds, so a formally empty shell has one too.", "Energies are from the Fermi level, and states are counted down to −12 eV, or −17 for Al 3p. A shell may have gaps between its marks, so its centre is a mean and needn't be a level. Weight in a distant band can pull a mark far out, and the centre too.", "Densities of states are of both spins, and are converged to about 5%, except beside narrow peaks and in dips. Those at the Fermi level are averaged over about 0.1 eV, so beside a steep edge they take in its tail.", "The rest of the states lies in shells that aren't named, such as most elements' outer s, or in no orbital, as between the atoms. Most metals' empty p shells aren't projected on, so their neighbours' counts and shares take in part of that weight.", "The empty d shell of Ca is projected on for the shares, and not for the counts.", "The d shell of Ca is wide enough to take in part of the neighbours' states, so its weight at the Fermi level can be too high."], "structure": {"cell": {"a": 5.11, "c": 23.715}, "sites": [["Ca", "3a", 0, 0, 0], ["Ca", "6c", 0, 0, 0.1375], ["Ni", "18h", 0.1649, 0.8351, 0.2507], ["Cu", "6c", 0, 0, 0.3334], ["Al", "3b", 0, 0, 0.5]], "relaxed_in": "r²SCAN", "starting_structure": "a calculated one from the Open Quantum Materials Database"}, "values": {"filled_shells": {"Ni 3d": {"electrons_per_atom": 9.0, "centre_eV": -1.58, "lower_mark_eV": -3.0, "upper_mark_eV": -0.6}, "Cu 3d": {"electrons_per_atom": 9.8, "centre_eV": -3.04, "lower_mark_eV": -3.8, "upper_mark_eV": -1.5}, "Al 3p": {"electrons_per_atom": 2.7, "centre_eV": -2.88, "lower_mark_eV": -5.0, "upper_mark_eV": -1.0}}, "states_at_the_fermi_level_per_eV_per_atom": 0.55, "mean_states_per_eV_per_atom_in_ranges_from_the_fermi_level": {"−1.5 to 0 eV": 1.7, "−0.3 to 0 eV": 0.63, "0 to 0.3 eV": 0.46, "0 to 1.5 eV": 0.49}, "shares_at_the_fermi_level_percent": {"Ni 3d": 57, "Ca 3d": 11, "Al 3p": 6, "Cu 3d": 4, "the rest": 23}, "states_at_the_fermi_level_per_eV_per_atom_of_its_element": {"Ca 3d": 0.24, "Ni 3d": 0.63, "Cu 3d": 0.13, "Al 3p": 0.37}}, "ground_state": {"method": "r²SCAN", "program": "our DFT code", "energy_above_hull_meV_per_atom": 37, "magnetic_order": "none"}, "notes_on_the_results": {"notes": ["Within 1.5 eV of the Fermi level the density of states, per eV and atom and averaged over about 0.1 eV, is highest (2.82) at the lower end of that range. Within 1.5 eV of the Fermi level it is lowest (0.36) at +1.00 eV."]}, "run_times": {"this_property": ["Our DFT code, r²SCAN single point with density of states, 2 runs (12 atoms, 8×8×8 k-mesh, 15×15×15 k-mesh for the density of states): 43 s each on 16 vCPUs (AMD EPYC).", "Of these, the runs added for the analysis of the shells (methods run: r²SCAN) used 11 vCPU-minutes.", "Of these, the runs added for the analysis of the Fermi level (methods run: r²SCAN) used 11 vCPU-minutes.", "A calculation may also rest on runs that weren't added for it."]}}